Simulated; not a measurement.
{"defect": "interstitial C", "place": "1.2 Å into the amorphous Al₂O₃ from interface 2, amorphous In₃GaZn₂O₈ over amorphous Al₂O₃", "stack": "amorphous Al₂O₃ on amorphous In₃GaZn₂O₈", "series": ["interstitial C in a stack of amorphous Al₂O₃ on amorphous In₃GaZn₂O₈, by its depth at interface 2, amorphous In₃GaZn₂O₈ over amorphous Al₂O₃"], "model": "The clean cell has 270 atoms and is 11.0 × 11.0 Å in the plane. It repeats 15 Å of amorphous In₃GaZn₂O₈ and 12 Å of amorphous Al₂O₃, with no vacuum. The periodic stack has 15 Å of amorphous In₃GaZn₂O₈ and 12 Å of amorphous Al₂O₃, with two abrupt interfaces and no hydrogen. Both glasses were melted and quenched together, with walls to keep their cations from mixing, on the learned potential NEP89, and then annealed on the learned potential PET-MAD, while a restraint kept the layers from polarising along the normal. This one was chosen from 8 that r²SCAN relaxed, by their energies, gaps, built-in fields and odd coordinations. It was quenched as InGaZnO₄, and In then replaced half of the Ga, evenly in depth and on the sites with more neighbours. r²SCAN aged it by keeping whichever of 882 local disturbances lowered it, and relaxed its atoms and its period at a fixed area. The glass rearranged on that replacement, with atoms moving by up to 2.1 Å, so a site may have other neighbours than in the InGaZnO₄ stack. It is one model of many possible local structures.", "method": "Plane-wave PAW DFT in our DFT code, with waves that fade out about a cutoff of 510 eV and end at 561, the one k-point (¼, ¼, ¼) and 0.01 eV of Gaussian smearing. The meta-GGA r²SCAN and the screened hybrid HSE06 each relaxed all the atoms, at a fixed lattice. The learned potential PET-MAD, which knows no charge, relaxed 76 starts near this site and proposed 32 forms. Rough neutral single points, and then the relaxed states' orbitals, suggested which charges could be stable with the Fermi level between about -0.5 and 3.9 eV on HSE06's scale below. No charge past ±4 was tried, nor past ±2 in a cell that differs from the clean one only by an O atom or an added H. r²SCAN relaxed the likeliest forms, and some that were built by rule, with the charge +2, +1, 0, −1 or −2. In each charge that it held, it also relaxed any new form among the lowest two that another learned potential found from those forms and 32 or more distortions. That search had two rounds, whose starts and forms are counted together, repeats included. The second had more and other distortions, and handed up to twice as many forms to r²SCAN. In the end each charge's Gaussian was moved across the layers from the defect's centre, by its fitted dipole over that charge and by 4 Å at most. The dipole was fitted again there, and that correction is the one used unless it gave a lower energy. The forms were then ranked again. HSE06 relaxed the lowest of them and further starts, with the charge +2, +1 or 0. Each charge's lowest state was then solved again, in every functional, with a free spin and a search for lower electronic states. A charge counts only if it stays at the defect. Its periodic images are removed by this study's own solution of Komsa and Pasquarello's model, with a Gaussian charge and a fitted dipole between layers of calculated permittivity, lined up at the far atoms. As a check, HSE06 relaxed each state again in a cell of twice the area, without that search. A layer's band edges are calculated apart, in the same functional on a k-mesh, and lined up by the potential at its inner atoms. They are the bulk material's, and lack a thin layer's confinement, though a monolayer's are those of the lone sheet. A crystal's have r²SCAN's shift from spin–orbit coupling, which nothing else has, and a glass's lie in the tails of its bands. No energy has vibrations or temperature.", "known_errors": "Against 10 measured levels of dangling bonds at Si and SiC under SiO₂, HSE06 was 0.58 eV off on average (28% of the gap). That failed our check, as it did no better between like cases than predicting no change. On Si its +1/0 levels were on average 0.31 eV too low (28%), and its 0/−1 levels 0.13 eV too high (12%). On SiC those of a C adatom over a second-layer C, which may not be the measured centre, were 2.01 eV too high (62%). Against 46 measured levels of main-group defects in bulk crystals, placed in the middle of such stacks' channels, HSE06 gave a value for 43, and was 0.13 eV off on average (7% of the gap). That missed our marks, but beat predicting no change between like cases. Against 24 measured levels of transition metals placed likewise, HSE06 was 0.18 eV off on average (13% of the gap). That passed our check. Against 9 measured levels in insulators, which are less surely assigned, HSE06 gave a value for 7, and was 0.54 eV off on average (8% of the insulator's calculated gap), mostly too low. That missed our marks, but beat predicting no change between like cases. Against 36 measured valence offsets at insulators, HSE06 was 0.73 eV off on average (36% of their size), mostly too low. That missed our marks, but beat predicting no change between like cases. HSE06's isotropic hyperfine couplings were a median of 22% from 9 measured ones. That missed our marks, but beat predicting no change between like cases. A 4×4 k-mesh moved r²SCAN's formation energies of seven defects by up to 0.03 eV (about 1%) in a stack on Si that is 12 Å wide, and a Si vacancy's by 0.18 eV (about 5%) in one of 11 Å. The search for forms had one round unless the method says two, and it can miss a lower one, above all in a glass. After one round, a harder search put some charge over 0.1 eV lower in r²SCAN in 18 of 70 random defects, by 0.55 eV on average (19% of those formation energies) and up to 1.3. After two, a third round did so in 8 of 50 others, by 0.47 eV on average (23% of those formation energies) and up to 1.0. A state with fewer than two unpaired electrons had our DFT code's light search for lower electronic states, and its standard one lowered none of 180 such states. In 139 defects, VASP's r²SCAN levels on the same structures differed by 0.02 eV on average (0.8% of the first layer's HSE06 gap).", "notes": ["In HSE06 these atoms have left their sites in the clean stack, by up to 2.6 Å: in charge 0, O257. The energies and levels of such a charge include that rearrangement.", "In HSE06's charge +2, +1 and 0 the stack has rebonded well beyond the defect, and an atom over 5 Å away has moved by over 1 Å. Its energy and levels include that rearrangement.", "In HSE06's charge 0 the added atom has pushed one of the stack's own over 2 Å away. The place given is the added atom's, and the trap may lie several Å from it.", "In HSE06's charge +2, +1 and 0 the atoms that have moved or rebonded reach nearly or right across the cell, so that form may need its own periodic images. ", "The defect may have further levels in its own layer's wider gap, since a charge whose orbital lies in the bands of amorphous In₃GaZn₂O₈ can't be kept on it here.", "In charge +2 it lies 0.2 Å into the amorphous Al₂O₃ from interface 2, amorphous In₃GaZn₂O₈ over amorphous Al₂O₃.", "In charge +1 it lies 0.1 Å into the amorphous Al₂O₃ from interface 2, amorphous In₃GaZn₂O₈ over amorphous Al₂O₃.", "At a level outside the gap of amorphous In₃GaZn₂O₈, one of the two charges would in time give its carrier to those bands. It stays at the defect here, since this thin cell's gap is wider or its own atoms hold it."], "conventions": "Edges, levels and orbitals count from each functional's own valence edge of amorphous In₃GaZn₂O₈, where that layer comes nearest to the defect. A formation energy has the Fermi level there, and exchanges atoms with graphite. A solid element has its r²SCAN structure, a dense k-mesh, and no spin unless it's Cr, Mn, Fe, Co or Ni. Atoms keep their numbers in the clean stack. The near atoms' places count from the defect's centre, with z across the layers. Each is at its periodic image nearest that, so a bond may cross the cell's edge. An IAO charge is an atom's charge in our DFT code's intrinsic atomic orbitals. A distortion includes any shift of whole layers against each other, which so small a cell can exaggerate.", "band_edges_eV": {"HSE06": {"amorphous In₃GaZn₂O₈": {"valence": 0.0, "conduction": 2.26}, "amorphous Al₂O₃": {"valence": -0.45, "conduction": 4.99}}, "HISS": {"amorphous In₃GaZn₂O₈": {"valence": 0.0, "conduction": 3.19}, "amorphous Al₂O₃": {"valence": -0.55, "conduction": 5.96}}, "TASK": {"amorphous In₃GaZn₂O₈": {"valence": 0.0, "conduction": 2.07}, "amorphous Al₂O₃": {"valence": -0.58, "conduction": 5.54}}, "r²SCAN": {"amorphous In₃GaZn₂O₈": {"valence": 0.0, "conduction": 1.18}, "amorphous Al₂O₃": {"valence": -0.46, "conduction": 3.92}}}, "lowest held charges as the Fermi level rises through the gap of amorphous In₃GaZn₂O₈": {"HSE06": ["+2"], "HISS": ["+2"], "TASK": ["+2", "0"], "r²SCAN": ["+2"]}, "charge_transition_levels": [{"charges": "+2/+1", "eV": {"HSE06": 3.68, "HISS": 4.19, "TASK": 3.0, "r²SCAN": 2.73}, "against amorphous In₃GaZn₂O₈": {"over the conduction edge": ["HSE06", "HISS", "TASK", "r²SCAN"]}, "in_HSE06": {"both_charges_can_be_the_lowest": false, "mass_weighted_distortion_angstrom_root_u": 11.3, "note": "The two charges differ in their bonds, so the distortion and any relaxation energy include that rebonding, which may have a barrier.", "note_on_the_distortion": "Its largest move is O105's, about 12 Å from the defect, and may be a rearrangement of the stack's own. The atoms within 5 Å of the defect give 6.6 Å√u.", "from the edges of amorphous In₃GaZn₂O₈, eV": {"over_valence": 3.68, "under_conduction": -1.42}, "from the edges of amorphous Al₂O₃, eV": {"over_valence": 4.13, "under_conduction": 1.3}, "at the fixed atoms of charge +1": {"vertical_level_eV": 1.4}}}, {"charges": "+2/0", "eV": {"HSE06": 2.83, "HISS": 3.46, "TASK": 2.03, "r²SCAN": 1.96}, "against amorphous In₃GaZn₂O₈": {"over the conduction edge": ["HSE06", "HISS", "r²SCAN"], "in the gap": ["TASK"]}, "in_HSE06": {"both_charges_can_be_the_lowest": true, "mass_weighted_distortion_angstrom_root_u": 29.4, "note": "The two charges differ in their bonds, so the distortion and any relaxation energy include that rebonding, which may have a barrier.", "from the edges of amorphous In₃GaZn₂O₈, eV": {"over_valence": 2.83, "under_conduction": -0.56}, "from the edges of amorphous Al₂O₃, eV": {"over_valence": 3.28, "under_conduction": 2.16}}}, {"charges": "+1/0", "eV": {"HSE06": 1.97, "HISS": 2.74, "TASK": 1.07, "r²SCAN": 1.18}, "against amorphous In₃GaZn₂O₈": {"in the gap": ["HSE06", "HISS", "TASK", "r²SCAN"]}, "in_HSE06": {"both_charges_can_be_the_lowest": false, "mass_weighted_distortion_angstrom_root_u": 26.7, "note": "The two charges differ in their bonds, so the distortion and any relaxation energy include that rebonding, which may have a barrier.", "from the edges of amorphous In₃GaZn₂O₈, eV": {"over_valence": 1.97, "under_conduction": 0.29}, "from the edges of amorphous Al₂O₃, eV": {"over_valence": 2.43, "under_conduction": 3.01}, "at the fixed atoms of charge 0": {"vertical_level_eV": 0.73}}}], "U = E(q+1) + E(q−1) − 2E(q), in eV, by q": {"+1": {"HSE06": -1.71, "HISS": -1.46, "TASK": -1.93, "r²SCAN": -1.55}}, "charge_states": [{"charge": "+2", "formation_energy_eV": {"HSE06": -2.66, "HISS": -3.82}, "in_HSE06": {"net_spin_moment_mu_B": 0, "atoms": [{"atom": "C271", "bonds_angstrom": {"O120": 1.272, "O252": 1.276, "In27": 2.177}, "bond_angles_degrees": [116.1, 117.8, 125.7], "iao_charge": 0.31}, {"atom": "In27", "bonds_angstrom": {"O257": 2.048, "O118": 2.167, "C271": 2.177, "O69": 2.201, "O198": 2.32}, "iao_charge": 1.14, "iao_charge_in_the_clean_stack": 1.23}, {"atom": "O116", "bonds_angstrom": {"Ga16": 1.841, "Zn55": 2.077, "In19": 2.143}, "bond_angles_degrees": [86.1, 107.2, 111.2], "iao_charge": -0.93, "iao_charge_in_the_clean_stack": -0.9}, {"atom": "In28", "bonds_angstrom": {"O76": 2.02, "O114": 2.034, "O214": 2.091, "O77": 2.105}, "bond_angles_degrees": [85.5, 95.2, 100.7, 100.8, 125.2, 155.2], "iao_charge": 1.25, "iao_charge_in_the_clean_stack": 1.25}, {"atom": "O94", "bonds_angstrom": {"Al155": 1.761, "Al148": 1.809, "Zn49": 2.007}, "bond_angles_degrees": [97.4, 115.1, 146.7], "iao_charge": -1.02, "iao_charge_in_the_clean_stack": -0.95}, {"atom": "In40", "bonds_angstrom": {"O130": 2.084, "O78": 2.1, "O246": 2.125, "O90": 2.141, "O103": 2.161}, "iao_charge": 1.27, "iao_charge_in_the_clean_stack": 1.28}, {"atom": "O105", "bonds_angstrom": {"Al149": 1.743, "Al169": 1.745, "Al153": 1.98}, "bond_angles_degrees": [93.6, 118.0, 123.1], "iao_charge": -0.91, "iao_charge_in_the_clean_stack": -0.91}, {"atom": "Zn46", "bonds_angstrom": {"O65": 1.988, "O77": 2.153, "O92": 2.168, "O114": 2.17}, "bond_angles_degrees": [81.2, 91.8, 95.3, 105.6, 119.7, 146.3], "iao_charge": 1.54, "iao_charge_in_the_clean_stack": 1.54}], "new_bonds_angstrom": {"In27–C271": 2.18, "Zn46–O77": 2.15, "Zn55–O65": 2.06, "O105–Al153": 1.98, "O120–C271": 1.27, "O134–Al171": 2.15, "Al152–O207": 1.75, "Al162–O239": 2.11, "Al170–O222": 1.8, "O252–C271": 1.28}, "broken_bonds_angstrom": {"In27–O116": 2.64, "In28–O94": 3.01, "In40–O105": 3.14, "Zn46–O136": 2.98, "Zn55–O120": 2.77, "O97–Al187": 3.0, "O99–Al152": 2.97, "O120–Al155": 2.51, "O124–Al152": 3.14, "O134–Al179": 2.41, "Al159–O249": 2.45, "Al165–O222": 3.0, "Al170–O252": 3.33}, "largest_move_of_a_host_atom_angstrom": {"within 5 Å": 1.04, "beyond": 1.25}, "localised_orbitals": [{"eV": 4.37, "spin": "both", "filling": 0.0, "share_on_the_near_atoms": 0.62, "largest_shares": {"C271": 0.32, "O252": 0.1, "O120": 0.08}}], "included_correction_for_periodic_images_eV": 0.18, "near_atoms_angstrom": {"O118": [0.81, -0.28, 0.26], "Al191": [0.91, -0.22, -1.5], "In27": [-0.7, -0.03, 1.79], "O235": [-0.46, -1.27, -2.02], "C271": [-1.59, -1.86, 1.03], "Al143": [2.37, -1.28, 0.58], "O69": [-2.33, 1.16, 0.91], "O120": [-0.8, -2.73, 0.53], "O86": [2.26, -1.39, -1.36], "O257": [0.57, 1.32, 2.66], "O73": [1.68, 2.42, -0.87], "Al173": [-0.54, -2.81, -1.22], "O255": [1.08, 0.85, -2.92], "O269": [-2.59, 0.4, -1.94], "Al170": [-3.36, 0.9, -0.46], "O89": [3.39, 0.73, 0.6], "O252": [-2.83, -2.09, 0.91], "O116": [0.19, -2.01, 3.28], "O123": [-1.48, 2.55, -2.69], "O198": [-2.32, 0.05, 3.44], "Zn55": [1.02, -3.69, 2.38], "O92": [4.17, -2.06, 0.6], "Al155": [-3.03, -3.7, -0.1], "In19": [2.16, -1.62, 4.04], "Al148": [-2.25, 4.47, 0.57], "Ga16": [-0.86, -2.49, 4.72], "O94": [-2.55, -4.84, 1.15], "O65": [2.74, -3.61, 3.51], "O214": [-4.09, 4.04, 0.81], "Zn46": [4.31, -3.39, 2.31], "Zn49": [-1.89, -5.1, 3.03], "O114": [4.22, -5.4, 1.49], "O76": [-4.86, 3.5, 3.7], "In28": [-5.05, 5.03, 2.39], "O77": [-5.39, -4.36, 3.71], "Al153": [-1.06, 1.41, -8.46], "O105": [-2.06, 1.64, -10.16], "Al169": [-2.5, 3.28, -9.81], "Al149": [-3.21, 0.41, -10.6], "O78": [-1.51, -0.17, 11.6], "O246": [-0.49, 0.26, -12.15], "O103": [-0.05, 2.43, 12.26], "O90": [-2.73, 3.07, 11.85], "O130": [-3.48, 0.56, -12.32], "In40": [-1.85, 1.43, 12.91]}}, "higher_forms_without_the_electronic_search": {"r²SCAN": [{"eV_higher": 0.22, "net_spin_moment_mu_B": 0, "new_bonds_angstrom": {"Ga15–O203": 2.2, "In27–C271": 2.18, "Zn46–O77": 2.14, "Zn46–O128": 2.27, "Zn55–O65": 2.06, "O120–C271": 1.29, "O134–Al171": 2.18, "Al152–O207": 1.76, "Al162–O239": 2.13, "Al170–O222": 1.81, "O252–C271": 1.28}, "broken_bonds_angstrom": {"In28–O94": 2.82, "Zn46–O136": 2.99, "Zn55–O120": 2.73, "O97–Al187": 2.99, "O99–Al152": 2.88, "O120–Al155": 2.47, "O124–Al152": 3.12, "Al159–O249": 2.43, "Al165–O222": 2.99, "Al170–O252": 3.31}}, {"eV_higher": 0.61, "net_spin_moment_mu_B": 0, "new_bonds_angstrom": {"Ga16–O238": 1.9, "In27–C271": 2.19, "In38–O138": 2.45, "Zn46–O77": 2.11, "Zn46–O128": 2.19, "Zn55–O65": 1.98, "O116–C271": 1.25, "O120–C271": 1.31, "Al170–O222": 2.04}, "broken_bonds_angstrom": {"Ga16–O116": 2.43, "In17–O238": 3.5, "In19–O116": 2.55, "Ga20–O63": 2.48, "In27–O116": 3.08, "Zn46–O136": 3.07, "Zn55–O120": 3.0, "O97–Al187": 2.66, "O124–Al190": 2.48, "Al165–O222": 2.86}}, {"eV_higher": 0.8, "net_spin_moment_mu_B": 0, "new_bonds_angstrom": {"Ga15–O203": 2.17, "In27–O252": 2.26, "Zn46–O77": 2.12, "Zn46–O128": 2.27, "Zn55–O65": 2.07, "O120–C271": 1.31, "O134–Al171": 2.15, "Al152–O207": 1.76, "Al155–O197": 2.17, "Al155–C271": 1.98, "Al162–O239": 2.08, "Al170–O222": 1.82, "O252–C271": 1.26}, "broken_bonds_angstrom": {"Zn46–O136": 3.04, "Zn55–O120": 2.74, "O97–Al187": 3.03, "O99–Al152": 2.71, "O120–Al155": 2.71, "O124–Al152": 3.12, "Al155–O252": 3.04, "Al159–O249": 2.48, "Al165–O222": 2.98, "Al170–O252": 3.0}}, {"eV_higher": 1.07, "net_spin_moment_mu_B": 0, "new_bonds_angstrom": {"In9–O252": 2.21, "Ga15–O203": 2.08, "In27–C271": 2.1, "Zn46–O77": 2.16, "Zn46–O128": 2.05, "Zn55–O65": 2.04, "O118–C271": 1.27, "O120–C271": 1.28, "O134–Al171": 2.12, "Al170–O222": 1.8}, "broken_bonds_angstrom": {"In9–O89": 3.17, "In9–O96": 3.42, "In26–O198": 2.95, "In27–O118": 2.93, "In28–O94": 3.42, "Zn46–O136": 2.92, "Zn55–O120": 3.06, "O97–Al187": 3.03, "O118–Al143": 2.81, "O120–Al155": 2.73, "O124–Al152": 2.49, "Al165–O222": 3.06, "Al170–O252": 3.05}}, {"eV_higher": 1.25, "net_spin_moment_mu_B": 0, "new_bonds_angstrom": {"In27–O120": 2.11, "Zn46–O77": 2.13, "Zn46–O128": 2.24, "Zn55–O65": 2.03, "O105–Al153": 1.98, "O120–C271": 1.24, "O134–Al171": 2.2, "Al152–O207": 1.74, "Al162–O239": 2.12, "Al170–O222": 1.79, "Al173–C271": 2.03, "O252–C271": 1.32}, "broken_bonds_angstrom": {"In27–O116": 3.44, "In28–O94": 3.18, "In40–O105": 3.08, "Zn46–O136": 3.28, "Zn55–O120": 2.85, "O97–Al187": 2.98, "O99–Al152": 3.02, "O120–Al155": 3.5, "O120–Al173": 2.98, "O124–Al152": 3.12, "Al165–O222": 3.0, "Al170–O252": 3.32}}, {"eV_higher": 1.66, "net_spin_moment_mu_B": 0, "new_bonds_angstrom": {"Ga15–O203": 2.14, "In27–C271": 2.16, "Zn46–O77": 2.13, "Zn46–O128": 2.24, "Zn55–O65": 2.06, "O116–C271": 1.47, "O120–C271": 1.38, "O134–Al171": 2.14, "Al170–O222": 1.79, "O252–C271": 1.44}, "broken_bonds_angstrom": {"In9–O96": 2.72, "In19–O116": 2.75, "In27–O116": 2.92, "In27–O198": 2.8, "Zn46–O136": 2.89, "Zn55–O120": 2.41, "O97–Al187": 2.84, "O120–Al155": 2.3, "O124–Al190": 2.61, "Al165–O222": 2.91, "Al170–O252": 3.66}}, {"eV_higher": 1.87, "net_spin_moment_mu_B": 0, "new_bonds_angstrom": {"Zn46–O77": 2.12, "Zn46–O128": 2.17, "Zn55–O65": 1.92, "O120–C271": 1.23, "O134–Al171": 2.15, "O136–C271": 1.38, "Al173–C271": 1.94}, "broken_bonds_angstrom": {"Zn46–O136": 3.39, "O120–Al155": 2.57, "O120–Al173": 2.78, "O124–Al190": 2.69, "O136–Al143": 2.4}}, {"eV_higher": 2.17, "net_spin_moment_mu_B": 0, "new_bonds_angstrom": {"Ga15–O203": 2.12, "In27–C271": 2.39, "Zn46–O77": 2.13, "Zn46–O128": 2.21, "O71–Al191": 1.85, "O73–Al151": 1.94, "O118–C271": 1.12, "O134–Al171": 2.1, "O139–Al141": 2.17}, "broken_bonds_angstrom": {"In9–O89": 2.77, "In26–O198": 2.9, "In27–O118": 3.29, "Zn46–O136": 3.05, "O79–Al174": 2.45, "O118–Al143": 3.65, "O118–Al191": 3.13, "O134–Al179": 2.41, "Al151–O233": 2.67}}, {"eV_higher": 2.21, "net_spin_moment_mu_B": 0, "new_bonds_angstrom": {"Ga15–O203": 2.14, "Zn46–O77": 2.17, "Zn46–O128": 2.23, "O71–Al191": 1.84, "O118–C271": 1.13, "O134–Al171": 2.14, "Al143–C271": 2.32}, "broken_bonds_angstrom": {"In26–O198": 2.89, "In27–O118": 3.01, "Zn46–O136": 2.93, "O118–Al143": 3.36, "O118–Al191": 3.01}}]}}, {"charge": "+1", "formation_energy_eV": {"HSE06": 1.02, "HISS": 0.37, "r²SCAN": 2.04}, "in_HSE06": {"net_spin_moment_mu_B": 1, "atoms": [{"atom": "C271", "bonds_angstrom": {"O252": 1.341, "O120": 1.395, "Zn51": 2.148, "In27": 2.175}, "bond_angles_degrees": [85.4, 86.1, 111.3, 111.5, 125.6, 136.6], "iao_charge": -0.1}, {"atom": "In9", "bonds_angstrom": {"O93": 2.037, "O128": 2.046, "O97": 2.142, "O92": 2.149, "O89": 2.273}, "iao_charge": 1.21, "iao_charge_in_the_clean_stack": 1.19}, {"atom": "O96", "bonds_angstrom": {"Al143": 1.866, "Ga5": 2.01, "In19": 2.036}, "bond_angles_degrees": [102.8, 119.8, 127.2], "iao_charge": -0.84, "iao_charge_in_the_clean_stack": -0.83}, {"atom": "In27", "bonds_angstrom": {"O257": 2.065, "C271": 2.175, "O118": 2.182, "O69": 2.195, "O198": 2.319}, "iao_charge": 1.1, "iao_charge_in_the_clean_stack": 1.23}, {"atom": "O116", "bonds_angstrom": {"Ga16": 1.849, "Zn55": 1.983, "In19": 2.136}, "bond_angles_degrees": [96.0, 105.4, 109.7], "iao_charge": -0.94, "iao_charge_in_the_clean_stack": -0.9}, {"atom": "In28", "bonds_angstrom": {"O76": 2.04, "O114": 2.058, "O77": 2.076, "O214": 2.097}, "bond_angles_degrees": [89.5, 93.6, 97.4, 99.5, 120.4, 159.5], "iao_charge": 1.26, "iao_charge_in_the_clean_stack": 1.25}, {"atom": "O94", "bonds_angstrom": {"Al155": 1.789, "Al148": 1.826, "Zn49": 2.053}, "bond_angles_degrees": [94.4, 114.9, 148.6], "iao_charge": -1.01, "iao_charge_in_the_clean_stack": -0.95}, {"atom": "Zn51", "bonds_angstrom": {"O128": 1.894, "O198": 2.003, "O88": 2.025, "C271": 2.148}, "bond_angles_degrees": [97.5, 98.8, 108.7, 111.2, 116.1, 124.4], "iao_charge": 1.51, "iao_charge_in_the_clean_stack": 1.51}], "new_bonds_angstrom": {"In27–C271": 2.18, "Zn51–C271": 2.15, "O120–C271": 1.4, "O134–Al171": 2.12, "Al152–O207": 1.78, "Al162–O239": 2.15, "Al170–O222": 1.82, "O252–C271": 1.34}, "broken_bonds_angstrom": {"In9–O96": 2.71, "In27–O116": 2.63, "In28–O94": 2.89, "Zn51–O252": 2.44, "O97–Al187": 2.98, "O99–Al152": 2.75, "O120–Al155": 2.52, "O124–Al152": 3.06, "Al165–O222": 2.99, "Al170–O252": 2.94}, "largest_move_of_a_host_atom_angstrom": {"within 5 Å": 0.99, "beyond": 1.2}, "hirshfeld_spins": {"C271": 0.43, "O252": 0.2, "O120": 0.09, "Zn51": 0.08}, "hyperfine_couplings_MHz": [{"atom": "In27", "isotope": "In-115", "isotropic": 983.4, "principal_values": [954.0, 963.3, 1032.8]}, {"atom": "C271", "isotope": "C-13", "isotropic": 89.9, "principal_values": [28.3, 30.1, 211.2]}, {"atom": "Zn51", "isotope": "Zn-67", "isotropic": 94.7, "principal_values": [87.9, 88.2, 108.2]}, {"atom": "O252", "isotope": "O-17", "isotropic": -20.9, "principal_values": [-90.2, 12.9, 14.7]}], "localised_orbitals": [{"eV": 2.06, "spin": "up", "filling": 1.0, "share_on_the_near_atoms": 0.97, "largest_shares": {"C271": 0.43, "O252": 0.19, "O120": 0.1}}], "included_correction_for_periodic_images_eV": 0.09, "near_atoms_angstrom": {"O118": [0.85, -0.31, 0.27], "Al191": [0.92, -0.29, -1.49], "In27": [-0.73, -0.01, 1.74], "O235": [-0.47, -1.29, -1.97], "C271": [-1.73, -1.84, 1.12], "Al143": [2.46, -1.2, 0.59], "O69": [-2.34, 1.23, 0.92], "O120": [-0.82, -2.79, 0.67], "O257": [0.57, 1.31, 2.65], "O86": [2.28, -1.43, -1.35], "Al173": [-0.58, -2.81, -1.1], "O73": [1.7, 2.44, -0.89], "O255": [1.09, 0.81, -2.89], "O269": [-2.6, 0.41, -1.92], "O252": [-2.89, -1.91, 0.44], "O89": [3.38, 0.63, 0.58], "Al170": [-3.37, 0.86, -0.42], "Ga5": [2.47, 1.31, 2.28], "O96": [2.71, -0.68, 2.36], "O116": [0.14, -1.94, 3.31], "O123": [-1.47, 2.55, -2.64], "O198": [-2.26, 0.19, 3.48], "Zn55": [0.52, -3.51, 2.17], "Zn51": [-2.97, -1.58, 2.86], "Al155": [-3.06, -3.62, -0.12], "O92": [4.21, -2.09, 0.62], "In19": [2.14, -1.7, 4.03], "O97": [-4.9, -0.06, -0.5], "Al148": [-2.29, 4.52, 0.59], "In9": [5.23, -0.38, 1.43], "Ga16": [-0.85, -2.45, 4.78], "O88": [-2.35, -3.2, 3.88], "O94": [-2.64, -4.79, 1.17], "O93": [-5.06, 1.39, 2.16], "O128": [-4.87, -1.57, 2.82], "O214": [-4.12, 4.09, 0.81], "Zn49": [-1.94, -5.12, 3.07], "O114": [4.19, -5.46, 1.47], "O76": [-4.86, 3.55, 3.69], "In28": [-5.02, 5.13, 2.4], "O77": [-5.4, -4.35, 3.77]}}, "higher_forms_without_the_electronic_search": {"r²SCAN": [{"eV_higher": 0.27, "net_spin_moment_mu_B": 1, "new_bonds_angstrom": {"Ga5–O93": 1.84, "In9–O69": 2.23, "In23–O127": 2.24, "In27–Zn58": 2.92, "In33–O242": 2.34, "Zn48–O67": 2.1, "Zn58–O121": 1.94, "O118–C271": 1.26, "Al143–O257": 1.92, "Al191–C271": 2.02, "O257–C271": 1.31}, "broken_bonds_angstrom": {"Ga5–O89": 2.54, "Ga5–O257": 3.44, "In26–O93": 2.89, "In27–O69": 3.97, "In32–O257": 4.52, "In33–O67": 3.25, "In33–O127": 2.57, "Zn58–O257": 4.54, "O118–Al143": 4.0, "O118–Al191": 3.11}}, {"eV_higher": 0.61, "net_spin_moment_mu_B": 1, "new_bonds_angstrom": {"In27–C271": 2.27, "O71–Al191": 1.92, "O118–C271": 1.18, "O134–Al171": 2.17, "Al143–C271": 2.2}, "broken_bonds_angstrom": {"In26–O198": 2.74, "In27–O118": 3.0, "O118–Al143": 2.94}}, {"eV_higher": 1.09, "net_spin_moment_mu_B": 1, "new_bonds_angstrom": {"Ga15–O203": 2.22, "In27–C271": 2.26, "Zn46–O77": 2.15, "Zn46–O128": 2.3, "O71–Al191": 1.9, "O118–C271": 1.19, "O134–Al171": 2.17}, "broken_bonds_angstrom": {"In26–O198": 2.95, "In27–O118": 3.0, "Zn46–O136": 2.96, "O118–Al143": 2.75, "O118–Al191": 2.31, "O124–Al152": 2.56}}, {"eV_higher": 1.29, "net_spin_moment_mu_B": 1, "new_bonds_angstrom": {"In27–C271": 2.47, "Zn46–O77": 2.14, "Zn46–O128": 2.15, "Zn55–O65": 1.97, "O120–C271": 1.2, "O134–Al171": 2.17, "Al173–C271": 2.02}, "broken_bonds_angstrom": {"Zn46–O136": 3.17, "Zn55–O120": 2.3, "O89–Al143": 2.55, "O97–Al187": 2.38, "O120–Al155": 2.51, "O120–Al173": 2.7, "O124–Al190": 2.7}}]}}, {"charge": "0", "formation_energy_eV": {"HSE06": 3.0, "HISS": 3.11, "r²SCAN": 3.22}, "in_HSE06": {"net_spin_moment_mu_B": 0, "atoms": [{"atom": "C271", "bonds_angstrom": {"O118": 1.271, "O257": 1.287, "Al191": 2.017}, "bond_angles_degrees": [105.4, 113.3, 140.4], "iao_charge": 0.29}, {"atom": "Ga5", "bonds_angstrom": {"O93": 1.831, "O135": 1.923, "O121": 1.956, "O96": 1.965}, "bond_angles_degrees": [88.2, 97.5, 99.1, 105.4, 108.9, 144.2], "iao_charge": 1.01, "iao_charge_in_the_clean_stack": 1.07}, {"atom": "O89", "bonds_angstrom": {"Al160": 1.745, "Al143": 1.863, "In9": 2.315}, "bond_angles_degrees": [91.6, 127.7, 135.2], "iao_charge": -0.88, "iao_charge_in_the_clean_stack": -0.82}, {"atom": "O257", "bonds_angstrom": {"C271": 1.287, "Al143": 1.93, "In27": 2.294}, "bond_angles_degrees": [96.9, 129.6, 130.7], "iao_charge": -0.48, "iao_charge_in_the_clean_stack": -0.9}, {"atom": "In9", "bonds_angstrom": {"O93": 2.049, "O128": 2.054, "O97": 2.208, "O69": 2.248, "O92": 2.313, "O89": 2.315}, "iao_charge": 1.25, "iao_charge_in_the_clean_stack": 1.19}, {"atom": "O96", "bonds_angstrom": {"Ga5": 1.965, "Al143": 1.968, "In19": 2.049}, "bond_angles_degrees": [111.4, 119.9, 126.2], "iao_charge": -0.82, "iao_charge_in_the_clean_stack": -0.83}, {"atom": "In26", "bonds_angstrom": {"O69": 2.029, "O80": 2.084, "O76": 2.181, "O87": 2.243, "O198": 2.336}, "iao_charge": 1.22, "iao_charge_in_the_clean_stack": 1.22}, {"atom": "O93", "bonds_angstrom": {"Ga5": 1.831, "Zn48": 1.923, "In9": 2.049}, "bond_angles_degrees": [100.1, 101.8, 126.3], "iao_charge": -0.95, "iao_charge_in_the_clean_stack": -0.98}], "new_bonds_angstrom": {"Ga5–O93": 1.83, "In9–O69": 2.25, "In27–Zn58": 2.66, "Zn48–O67": 2.29, "Zn58–O121": 2.0, "O118–Al170": 2.15, "O118–C271": 1.27, "Al143–O257": 1.93, "Al191–C271": 2.02, "O257–C271": 1.29}, "broken_bonds_angstrom": {"Ga5–O89": 2.38, "Ga5–O257": 3.32, "In9–O96": 2.74, "In26–O93": 3.08, "In27–O69": 3.88, "In32–O257": 4.52, "Zn58–O257": 4.36, "O118–Al143": 4.02, "O118–Al191": 3.1}, "largest_move_of_a_host_atom_angstrom": {"within 5 Å": 2.56, "beyond": 1.24}, "localised_orbitals": [{"eV": 0.99, "spin": "both", "filling": 1.0, "share_on_the_near_atoms": 0.42, "largest_shares": {"In27": 0.29, "Zn58": 0.11, "O198": 0.07, "O256": 0.06}}], "included_correction_for_periodic_images_eV": -0.01, "near_atoms_angstrom": {"C271": [0.0, 0.0, 0.0], "O118": [-1.07, 0.42, 0.53], "O257": [0.83, -0.49, 0.85], "Al191": [0.77, -0.44, -1.81], "O235": [-0.58, -1.51, -2.21], "In27": [-0.2, 0.31, 2.74], "O86": [2.15, -1.41, -1.3], "Al143": [2.62, -1.15, 0.59], "Al170": [-3.1, -0.05, -0.02], "O73": [1.65, 2.51, -0.93], "O269": [-2.65, 0.26, -1.69], "O255": [1.02, 0.79, -3.02], "Al173": [-0.67, -3.01, -1.22], "O120": [-0.93, -3.22, 0.47], "O252": [-2.93, -1.62, 0.78], "O89": [3.39, 0.53, 0.34], "O123": [-1.46, 2.48, -2.27], "O96": [2.79, -0.49, 2.43], "Al160": [3.21, 1.82, -0.83], "O69": [-3.73, 0.98, 1.25], "Ga5": [2.97, 1.47, 2.48], "O198": [-2.23, 0.24, 3.51], "O135": [2.22, 3.12, 1.83], "In26": [-3.21, 2.23, 2.77], "O92": [4.28, -2.03, 0.7], "In19": [2.24, -1.69, 4.0], "O80": [-1.98, 3.85, 2.28], "O97": [-4.89, -0.54, -0.57], "In9": [5.32, -0.11, 1.45], "O93": [4.79, 1.59, 2.46], "O121": [3.01, 1.94, 4.38], "O128": [-4.93, -1.36, 2.89], "O87": [-2.65, 2.66, 4.9], "O76": [-4.69, 3.59, 3.6], "Zn48": [5.12, 1.95, 4.32]}}, "higher_forms_without_the_electronic_search": {"r²SCAN": [{"eV_higher": 0.88, "net_spin_moment_mu_B": 0, "new_bonds_angstrom": {"In27–C271": 2.18, "O71–Al191": 2.13, "O118–C271": 1.25, "O134–Al171": 2.21, "Al143–C271": 2.05}, "broken_bonds_angstrom": {"In27–O118": 2.92, "O118–Al143": 2.83}}, {"eV_higher": 1.26, "net_spin_moment_mu_B": 0, "new_bonds_angstrom": {"In27–C271": 2.15, "Zn46–O77": 2.19, "Zn51–C271": 1.99, "Zn55–O65": 2.19, "O105–Al153": 2.0, "O120–C271": 1.48, "Al155–C271": 2.12, "Al170–O222": 2.01, "O252–C271": 1.46}, "broken_bonds_angstrom": {"In27–O116": 2.64, "In40–O105": 3.1, "Zn46–O136": 2.99, "Zn51–O252": 2.72, "Zn55–O120": 2.72, "O97–Al187": 2.74, "Al165–O222": 2.85}}, {"eV_higher": 1.48, "net_spin_moment_mu_B": 0, "new_bonds_angstrom": {"In27–C271": 2.22, "Zn46–O77": 2.17, "O71–Al191": 2.07, "O118–C271": 1.26, "O134–Al171": 2.22, "Al173–C271": 2.12}, "broken_bonds_angstrom": {"In26–O198": 2.79, "In27–O118": 2.9, "Zn46–O136": 2.87, "O118–Al143": 2.69, "O124–Al152": 2.63}}, {"eV_higher": 1.75, "net_spin_moment_mu_B": 0, "new_bonds_angstrom": {"In27–C271": 2.25, "Zn46–O77": 2.15, "Zn46–O128": 2.17, "Zn55–O65": 2.04, "O120–C271": 1.27, "O134–Al171": 2.19, "Al173–C271": 1.99}, "broken_bonds_angstrom": {"In27–O116": 2.63, "Zn46–O136": 3.16, "Zn55–O120": 2.39, "O89–Al143": 2.6, "O120–Al173": 2.58, "O124–Al190": 2.61}}]}}], "charges_tried_and_not_held": {"r²SCAN": {"−1": "an electron lay in the stack's own empty states, wholly or in part", "−2": "an electron lay in the stack's own empty states, wholly or in part"}}, "agreement_of_the_functionals": {"formation_energies_of_one_sign": "3 of 3"}, "run_times": ["r²SCAN relaxation in our DFT code (270 atoms): 64 s on 16 vCPUs (AMD EPYC).", "search of the defect's forms with the learned potential PET-MAD, 2 runs (271 atoms): 568 to 616 s each on 16 vCPUs (AMD EPYC).", "r²SCAN single point with a search for lower states in our DFT code (270 atoms): 129 s on 16 vCPUs (AMD EPYC).", "r²SCAN rough single points on the proposed forms in our DFT code, 7 runs (271 atoms): 148 to 298 s each on 16 vCPUs (AMD EPYC 9755, Intel Xeon 6975P-C).", "r²SCAN relaxation in our DFT code, 31 runs (270 to 271 atoms): 14 to 35 s each on one H100.", "relaxations with a learned potential, and not DFT, 6 runs (271 atoms): 6 to 20 s each on one shared H100.", "r²SCAN single point with a search for lower states in our DFT code, 6 runs (271 atoms): 12 to 17 s each on one H100.", "HSE06 relaxation in our DFT code, 2 runs (270 to 540 atoms): 25 to 32 s each on one H200.", "HSE06 single point with a search for lower states in our DFT code (270 atoms): 598 s on 32 vCPUs (AMD EPYC).", "HSE06 relaxation in our DFT code, 6 runs (271 to 541 atoms): 20 to 108 s each on one H100.", "HSE06 single point with a search for lower states in our DFT code, 5 runs (271 atoms): 38 to 71 s each on one H100.", "HISS single point with a search for lower states in our DFT code, 3 runs (271 atoms): 52 to 55 s each on one H100.", "HISS single point with a search for lower states in our DFT code (270 atoms): 909 s on 32 vCPUs (Intel Xeon).", "TASK single point with a search for lower states in our DFT code, 3 runs (271 atoms): 13 to 15 s each on one H100.", "TASK single point with a search for lower states in our DFT code (270 atoms): 136 s on 16 vCPUs (AMD EPYC)."]}